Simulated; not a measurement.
{"material": "monolayer SnSe₂ on Ca₂N", "family": "contacts to monolayer semiconductors", "design": {"channel": "SnSe2", "contact": "Ca2N", "face": null}, "system": "monolayer SnSe₂ on Ca₂N", "channel": "SnSe₂", "contact": "Ca₂N", "contact_structure": "rhombohedral", "contact_face": "(0001)", "method": "One unstrained sheet on a slab of the contact, relaxed in r²SCAN+rVV10 by our DFT code, with 0.1 eV of Gaussian smearing, from a structure that the learned potential PET-MAD had chosen and relaxed. The free sheet's HSE06 band edges, with spin–orbit shifts from r²SCAN in VASP, are placed by the electrostatic potential at the sheet's innermost atoms. The values are the cells' weighted mean.", "check_against_measurements": {"summary": "Against published spectra of 18 monolayers on clean conductors (such as those of Bruix et al.), hole barriers were 0.20 eV off (root mean square, and 0.64 at worst), and the change from one channel to another 0.13 eV off, while three monolayer transistors' electron barriers (Xing et al. and Liu et al.) were 0.16 to 0.63 eV under the calculated ones. The change from one contact to another is much less sure: in those spectra it was 0.23 eV off, no better than predicting no change (0.20), and in devices, mostly of thicker flakes that were calculated as one sheet, it was 0.34 eV off against 0.42, a gain that rests on one laboratory's series, with only 5 of 14 large calculated changes measured at half their size or more. One more measured contact gave no result, as its relaxation didn't settle. A later comparison, with one spectrum each of MoSSe, WSSe, PtTe₂, phosphorene, arsenene and PbI₂ (such as that of Sakano et al.), was worse: their hole barriers were 0.38 eV off (0.73 for phosphorene), and a change of channel 0.41 eV, against 0.73 for predicting none. Beyond those, only the dichalcogenides of Mo and W, PtSe₂, InSe and GaSe were compared. The other properties, the metallic compounds and most of the other contacts weren't.", "properties": {"electron barrier": {"bar": "missed, with an error of 0.23 eV in a change of contact in spectra, against 0.20 for predicting no change, though it met the bar in devices and, over all the spectra, for a change of channel", "least_change_taken_as_resolved": "0.45 eV"}, "hole barrier": {"bar": "missed, with an error of 0.23 eV in a change of contact in spectra, against 0.20 for predicting no change, though it met the bar in devices and, over all the spectra, for a change of channel", "least_change_taken_as_resolved": "0.45 eV"}}, "failed": {"a barrier's change between two contacts, against spectra": "an error in a change of 0.23 eV, against a bar of 0.40 and 0.20 for predicting no change, though it beat that against devices"}}, "limits": "This is an ideal, clean and static contact to an undoped sheet, unlike a metal that is evaporated straight onto one. The free sheet's edges are moved rigidly, which leaves out the contact's screening of the gap and the mixing of their states. Barriers read from transistors can be far lower. Only pure Fe, Co and Ni have spin, and no charge density wave is looked for, though a contact's free top layer can relax into one. The sheet can shift one thin slab's work function by up to about 0.3 eV.", "caution": "Some of these results are doubtful; see the notes after them.", "definitions": "The electron barrier is the sheet's conduction edge less the Fermi level, and the hole barrier the Fermi level less its valence edge. The spacing is between the two facing planes of atoms. The work of separation parts the two without letting either relax.", "free_sheet": {"structure": "1T", "lattice_A": [3.816, 3.816], "ionisation_energy_eV": 6.482, "electron_affinity_eV": 5.047}, "values": {"electron_barrier_eV": -0.021, "hole_barrier_eV": 1.456, "work_function_of_slab_underside_eV": 3.607, "vacuum_level_change_on_adding_sheet_eV": 1.404, "rigid_work_of_separation_J_per_m2": 2.375, "spacing_between_outer_planes_A": 2.416}, "cells": [{"contact_thickness": "2 layers", "contact_strains": [0.0363, -0.0406], "area_A2": 176.57, "weight": 1, "values": {"electron_barrier_eV": -0.021, "hole_barrier_eV": 1.456, "work_function_of_slab_underside_eV": 3.607, "vacuum_level_change_on_adding_sheet_eV": 1.404, "rigid_work_of_separation_J_per_m2": 2.375, "spacing_between_outer_planes_A": 2.416}, "largest_force_eV_per_A": 0.023, "structure_from_learned_potential": {"cell_A": [[-11.449, -6.61, 0.0], [3.816, -13.22, 0.0], [0.0, 0.0, 28.765]], "symbols": ["Sn", "Se", "Se", "Sn", "Se", "Se", "Sn", "Se", "Se", "Sn", "Se", "Se", "Sn", "Se", "Se", "Sn", "Se", "Se", "Sn", "Se", "Se", "Sn", "Se", "Se", "Sn", "Se", "Se", "Sn", "Se", "Se", "Sn", "Se", "Se", "Sn", "Se", "Se", "Sn", "Se", "Se", "Sn", "Se", "Se", "Ca", "Ca", "Ca", "Ca", "Ca", "Ca", "Ca", "Ca", "Ca", "Ca", "Ca", "Ca", "Ca", "Ca", "Ca", "Ca", "N", "N", "N", "N", "N", "N", "N", "N", "N", "N", "N", "N", "N", "N", "N", "N", "Ca", "Ca", "Ca", "Ca", "Ca", "Ca", "Ca", "Ca", "Ca", "Ca", "Ca", "Ca", "Ca", "Ca", "Ca", "Ca", "Ca", "Ca", "Ca", "Ca", "Ca", "Ca", "Ca", "Ca", "Ca", "Ca", "Ca", "Ca", "Ca", "Ca", "Ca", "Ca", "N", "N", "N", "N", "N", "N", "N", "N", "N", "N", "N", "N", "N", "N", "N", "N", "Ca", "Ca", "Ca", "Ca", "Ca", "Ca", "Ca", "Ca", "Ca", "Ca", "Ca", "Ca", "Ca", "Ca", "Ca", "Ca"], "positions_A": [[-13.73, -23.323, 19.956], [-13.664, -21.118, 21.478], [-11.884, -22.428, 18.115], [-15.495, -19.998, 19.945], [-15.5, -17.818, 21.552], [-13.579, -18.818, 18.219], [-17.468, -16.673, 20.115], [-17.504, -14.486, 21.63], [-15.514, -15.664, 18.437], [-11.6, -20.008, 20.001], [-11.688, -17.728, 21.598], [-9.542, -18.477, 18.039], [-13.565, -16.708, 20.078], [-13.67, -14.489, 21.643], [-11.727, -15.451, 18.46], [-15.592, -13.417, 20.121], [-15.656, -11.183, 21.561], [-13.762, -12.332, 18.452], [-7.994, -19.899, 20.163], [-8.019, -17.661, 21.756], [-5.825, -19.106, 18.109], [-9.78, -16.637, 20.072], [-9.821, -14.369, 21.571], [-8.049, -15.139, 18.158], [-11.793, -13.308, 20.123], [-11.839, -11.133, 21.634], [-9.993, -12.081, 18.384], [-13.739, -10.012, 20.07], [-13.627, -7.982, 21.765], [-11.948, -8.955, 18.222], [-6.125, -16.681, 19.98], [-6.005, -14.348, 21.487], [-4.112, -15.472, 18.14], [-7.938, -13.266, 20.029], [-7.98, -11.109, 21.593], [-5.965, -12.16, 18.304], [-9.956, -9.959, 20.11], [-9.818, -7.814, 21.684], [-7.945, -9.06, 18.355], [-8.003, -6.764, 20.075], [-7.962, -4.572, 21.549], [-6.052, -5.919, 18.324], [-7.854, -7.266, 15.953], [-5.135, -4.75, 15.873], [-2.518, -2.396, 15.855], [-0.039, 0.03, 15.94], [-6.925, -10.632, 15.935], [-4.287, -8.052, 15.783], [-1.556, -5.7, 15.733], [1.048, -3.289, 15.935], [-6.007, -14.049, 16.004], [-3.465, -11.416, 15.874], [-0.764, -9.04, 15.689], [1.956, -6.684, 15.855], [-4.995, -17.286, 15.932], [-2.356, -14.728, 15.962], [0.12, -12.323, 15.864], [2.787, -9.978, 15.825], [-4.897, -10.043, 14.593], [-2.215, -7.615, 14.499], [0.476, -5.202, 14.562], [-8.393, -9.274, 14.642], [-3.928, -13.385, 14.652], [-1.337, -10.946, 14.52], [1.331, -8.541, 14.517], [-7.475, -12.626, 14.656], [-2.882, -16.666, 14.632], [-0.287, -14.228, 14.586], [2.317, -11.822, 14.486], [-6.513, -15.939, 14.632], [-5.748, -6.718, 14.558], [-3.078, -4.301, 14.544], [-0.476, -1.875, 14.584], [-9.31, -5.962, 14.554], [-6.4, -8.684, 13.407], [-3.715, -6.203, 13.309], [-1.011, -3.772, 13.344], [-9.892, -7.914, 13.432], [-5.464, -12.059, 13.448], [-2.853, -9.574, 13.307], [-0.1, -7.113, 13.281], [-8.938, -11.233, 13.423], [-4.454, -15.342, 13.474], [-1.89, -12.902, 13.393], [0.787, -10.483, 13.29], [-7.995, -14.582, 13.403], [-7.279, -5.376, 13.407], [-4.663, -2.92, 13.393], [1.775, -13.744, 13.366], [-7.038, -17.874, 13.387], [-9.382, -6.059, 9.509], [-2.942, -16.8, 9.509], [-0.318, -14.321, 9.509], [2.306, -11.843, 9.509], [-8.427, -9.364, 9.509], [-5.804, -6.885, 9.509], [-3.18, -4.407, 9.509], [-0.556, -1.928, 9.509], [-7.473, -12.669, 9.509], [-4.85, -10.19, 9.509], [-2.226, -7.712, 9.509], [0.398, -5.233, 9.509], [-6.519, -15.974, 9.509], [-3.896, -13.495, 9.509], [-1.272, -11.016, 9.509], [1.352, -8.538, 9.509], [-6.36, -8.813, 8.215], [-3.737, -6.334, 8.215], [-1.113, -3.856, 8.215], [-9.938, -7.987, 8.215], [-5.406, -12.118, 8.215], [-2.783, -9.639, 8.215], [-0.159, -7.161, 8.215], [-8.984, -11.292, 8.215], [-4.452, -15.423, 8.215], [-1.829, -12.944, 8.215], [0.795, -10.466, 8.215], [-8.03, -14.597, 8.215], [-7.314, -5.508, 8.215], [-4.691, -3.03, 8.215], [1.749, -13.77, 8.215], [-7.076, -17.902, 8.215], [-7.871, -7.436, 7.0], [-5.247, -4.957, 7.0], [-2.624, -2.479, 7.0], [0.0, 0.0, 7.0], [-6.917, -10.741, 7.0], [-4.293, -8.262, 7.0], [-1.67, -5.784, 7.0], [0.954, -3.305, 7.0], [-5.963, -14.046, 7.0], [-3.339, -11.567, 7.0], [-0.716, -9.088, 7.0], [1.908, -6.61, 7.0], [-5.009, -17.351, 7.0], [-2.385, -14.872, 7.0], [0.238, -12.393, 7.0], [2.862, -9.915, 7.0]]}, "structure_after_dft": {"cell_A": [[-11.449, -6.61, 0.0], [3.816, -13.22, 0.0], [0.0, 0.0, 28.765]], "symbols": ["Sn", "Se", "Se", "Sn", "Se", "Se", "Sn", "Se", "Se", "Sn", "Se", "Se", "Sn", "Se", "Se", "Sn", "Se", "Se", "Sn", "Se", "Se", "Sn", "Se", "Se", "Sn", "Se", "Se", "Sn", "Se", "Se", "Sn", "Se", "Se", "Sn", "Se", "Se", "Sn", "Se", "Se", "Sn", "Se", "Se", "Ca", "Ca", "Ca", "Ca", "Ca", "Ca", "Ca", "Ca", "Ca", "Ca", "Ca", "Ca", "Ca", "Ca", "Ca", "Ca", "N", "N", "N", "N", "N", "N", "N", "N", "N", "N", "N", "N", "N", "N", "N", "N", "Ca", "Ca", "Ca", "Ca", "Ca", "Ca", "Ca", "Ca", "Ca", "Ca", "Ca", "Ca", "Ca", "Ca", "Ca", "Ca", "Ca", "Ca", "Ca", "Ca", "Ca", "Ca", "Ca", "Ca", "Ca", "Ca", "Ca", "Ca", "Ca", "Ca", "Ca", "Ca", "N", "N", "N", "N", "N", "N", "N", "N", "N", "N", "N", "N", "N", "N", "N", "N", "Ca", "Ca", "Ca", "Ca", "Ca", "Ca", "Ca", "Ca", "Ca", "Ca", "Ca", "Ca", "Ca", "Ca", "Ca", "Ca"], "positions_A": [[-13.707, -23.337, 19.97], [-13.655, -21.114, 21.504], [-11.885, -22.344, 18.137], [-15.496, -19.983, 19.95], [-15.516, -17.824, 21.577], [-13.555, -18.845, 18.225], [-17.452, -16.675, 20.098], [-17.506, -14.505, 21.652], [-15.484, -15.662, 18.475], [-11.653, -20.001, 20.002], [-11.667, -17.769, 21.616], [-9.615, -18.636, 18.093], [-13.564, -16.702, 20.119], [-13.666, -14.505, 21.687], [-11.726, -15.461, 18.477], [-15.588, -13.416, 20.155], [-15.646, -11.181, 21.607], [-13.744, -12.348, 18.486], [-7.959, -19.927, 20.048], [-7.933, -17.715, 21.638], [-5.9, -18.981, 18.171], [-9.786, -16.628, 20.055], [-9.792, -14.389, 21.612], [-7.959, -15.265, 18.229], [-11.783, -13.328, 20.174], [-11.823, -11.117, 21.647], [-9.958, -12.145, 18.413], [-13.742, -10.042, 20.056], [-13.612, -7.904, 21.666], [-11.911, -8.944, 18.217], [-6.059, -16.655, 19.975], [-6.002, -14.376, 21.5], [-4.153, -15.514, 18.155], [-7.941, -13.274, 20.032], [-7.967, -11.11, 21.588], [-5.97, -12.175, 18.303], [-9.94, -9.984, 20.079], [-9.854, -7.822, 21.647], [-7.938, -9.056, 18.352], [-7.978, -6.782, 20.067], [-7.97, -4.571, 21.562], [-6.035, -5.902, 18.333], [-7.883, -7.28, 15.955], [-5.172, -4.764, 15.86], [-2.548, -2.4, 15.854], [-0.059, 0.018, 15.935], [-6.962, -10.654, 15.931], [-4.326, -8.078, 15.8], [-1.611, -5.715, 15.736], [1.014, -3.301, 15.912], [-6.031, -14.065, 15.998], [-3.492, -11.44, 15.889], [-0.797, -9.048, 15.709], [1.915, -6.686, 15.841], [-5.023, -17.29, 15.915], [-2.388, -14.749, 15.962], [0.09, -12.341, 15.858], [2.753, -9.994, 15.84], [-4.931, -10.065, 14.615], [-2.258, -7.63, 14.524], [0.435, -5.222, 14.572], [-8.428, -9.292, 14.64], [-3.96, -13.403, 14.661], [-1.369, -10.956, 14.536], [1.294, -8.559, 14.545], [-7.514, -12.646, 14.662], [-2.919, -16.684, 14.628], [-0.322, -14.241, 14.584], [2.282, -11.834, 14.502], [-6.553, -15.957, 14.633], [-5.79, -6.738, 14.576], [-3.118, -4.314, 14.554], [-0.51, -1.89, 14.578], [-9.351, -5.988, 14.58], [-6.426, -8.701, 13.414], [-3.753, -6.219, 13.321], [-1.052, -3.788, 13.346], [-9.923, -7.927, 13.425], [-5.49, -12.072, 13.454], [-2.885, -9.585, 13.33], [-0.141, -7.133, 13.3], [-8.969, -11.252, 13.416], [-4.482, -15.352, 13.462], [-1.923, -12.907, 13.396], [0.749, -10.493, 13.312], [-8.03, -14.603, 13.406], [-7.316, -5.396, 13.408], [-4.694, -2.928, 13.387], [1.742, -13.752, 13.366], [-7.077, -17.891, 13.395], [-9.382, -6.059, 9.507], [-2.942, -16.8, 9.507], [-0.318, -14.321, 9.507], [2.306, -11.843, 9.507], [-8.427, -9.364, 9.507], [-5.804, -6.885, 9.507], [-3.18, -4.407, 9.507], [-0.556, -1.928, 9.507], [-7.473, -12.669, 9.507], [-4.85, -10.19, 9.507], [-2.226, -7.712, 9.507], [0.398, -5.233, 9.507], [-6.519, -15.974, 9.507], [-3.896, -13.495, 9.507], [-1.272, -11.016, 9.507], [1.352, -8.538, 9.507], [-6.36, -8.813, 8.188], [-3.737, -6.334, 8.188], [-1.113, -3.856, 8.188], [-9.938, -7.987, 8.188], [-5.406, -12.118, 8.188], [-2.783, -9.639, 8.188], [-0.159, -7.161, 8.188], [-8.984, -11.292, 8.188], [-4.452, -15.423, 8.188], [-1.829, -12.944, 8.188], [0.795, -10.466, 8.188], [-8.03, -14.597, 8.188], [-7.314, -5.508, 8.188], [-4.691, -3.03, 8.188], [1.749, -13.77, 8.188], [-7.076, -17.902, 8.188], [-7.871, -7.436, 7.003], [-5.247, -4.957, 7.003], [-2.624, -2.479, 7.003], [0.0, 0.0, 7.003], [-6.917, -10.741, 7.003], [-4.293, -8.262, 7.003], [-1.67, -5.784, 7.003], [0.954, -3.305, 7.003], [-5.963, -14.046, 7.003], [-3.339, -11.567, 7.003], [-0.716, -9.088, 7.003], [1.908, -6.61, 7.003], [-5.009, -17.351, 7.003], [-2.385, -14.872, 7.003], [0.238, -12.393, 7.003], [2.862, -9.915, 7.003]]}}], "notes_on_the_results": {"notes": ["the contact's top layer has distorted, by up to 0.18 Å, as in a charge density wave that fits this cell or by the sheet's pull, while the slab's bottom was held flat, so the barriers and the step in the vacuum level include any change that this makes in the contact", "in the slab's own method the sheet's conduction edge lies at −0.21 eV from the Fermi level, so with 0.1 eV of smearing electrons enter that band and hold the Fermi level there; the electron barrier uses HSE06's edge with its spin–orbit shift, which lies at +0.19 eV from that one", "a bond in the sheet has changed by over 10%, so the barriers only say where the free sheet's edges would lie"]}, "run_times": ["starting structure from the learned potential PET-MAD (138 atoms): 78 s on 16 vCPUs (Intel Xeon).", "r²SCAN+rVV10 relaxation in our DFT code (138 atoms): 524 s on 60 vCPUs (AMD EPYC).", "r²SCAN+rVV10 single point in our DFT code (138 atoms): 172 s on 60 vCPUs (AMD EPYC).", "r²SCAN+rVV10 single points on the whole and its two parts in our DFT code (138 atoms): 484 s on 60 vCPUs (Intel Xeon)."]}